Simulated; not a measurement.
{"formula": "CsCaCl3", "space_group": "Pm-3m", "property": "relaxed structure and ground state", "method": {"name": "RPBE", "program": "dft", "in_general": "The crystal is relaxed with density functional theory in a plane-wave PAW code, using RPBE, a GGA functional, with spin. DFT starts from a learned potential's guess (PET-MAD or PET-OMat) where that lies near the starting structure, and from the starting structure too where the guess goes far. A few collinear magnetic orders are tried wherever a moment survives, and the relaxation keeps the starting symmetry unless such an order lowers it. All this is at 0 K, for perfectly ordered crystals, without zero-point energy, spin–orbit coupling, a Hubbard U or long-range dispersion forces."}, "values": {"volume_Å3_per_atom": 35.15, "density_g_per_cm3": 2.64, "formation_energy_eV_per_atom": -2.26, "band_gap_eV": 5.41, "least_direct_gap_eV": 5.63, "magnetic_order": "none"}, "structure": {"cell": {"a": 5.602}, "sites": [["Cs", "1a", 0, 0, 0], ["Ca", "1b", 0.5, 0.5, 0.5], ["Cl", "3c", 0, 0.5, 0.5]], "relaxed_in": "RPBE", "starting_structure": "the ideal cubic perovskite, at the Materials Project's calculated volume", "before_relaxation": {"space_group": "Pm-3m", "cell": {"a": 5.418}, "sites": [["Cs", "1a", 0, 0, 0], ["Ca", "1b", 0.5, 0.5, 0.5], ["Cl", "3c", 0, 0.5, 0.5]]}}, "notes_on_the_results": {"notes": ["Relaxed CsCaCl₃: space group Pm-3m, 5 atoms in the primitive cell, 35.15 Å³ per atom, 2.64 g/cm³", "Neighbours: Cs has 12 Cl at 3.96 Å [CsCl₁₂ cuboctahedron]. Ca has 6 Cl at 2.80 Å [CaCl₆ octahedron]. Cl has 2 Ca at 2.80 Å (180° apart) and 4 Cs at 3.96 Å.", "Formation energy: −2.260 eV per atom, from bcc Cs (space group Im-3m), fcc Ca (space group Fm-3m) and Cl₂ molecules.", "Magnetism: no moments survive from a start with parallel spins.", "Band gap (RPBE): 5.41 eV, indirect, from R to Γ. The least direct gap is 5.63 eV, at Γ."]}, "run_times": {"this_calculation": ["The learned potential PET-MAD, first guess at the structure, which DFT may not use (5 atoms): 10 s on 4 vCPUs (AMD EPYC).", "RPBE single point (5 atoms, 54 k-points, spin-polarised): 9 s on 4 vCPUs (AMD EPYC).", "RPBE relaxation, 3 runs (5 atoms): from 5 s (54 k-points, 5 steps) to 9 s (54 k-points, 2 steps) on 4 vCPUs (AMD EPYC), summing to 20 s.", "RPBE single point with band energies, 2 runs (5 atoms, 54 k-points): 5 s (bands at 36 k-points) and 5 s (bands at 10 k-points) on 4 vCPUs (AMD EPYC).", "Together these used 3.3 vCPU-minutes."]}}